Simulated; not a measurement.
{"property": "capture of carriers at a defect's level", "host": "wurtzite AlN", "formula": "AlN", "space_group": "P6_3mc", "defect": "Ge on a site of Al next to a vacancy of Al", "symbol": "Ge_Al–v_Al", "level": "(+1/0)", "series": ["Capture at the levels of Ge_Al–v_Al in wurtzite AlN", "Capture at the (+1/0) level of Ge_Al in wurtzite AlN, alone and with a neighbouring defect", "Capture at the (+1/0) level of v_Al in wurtzite AlN, alone and with a neighbouring defect"], "method": "Every value is calculated by DFT, and not measured, in our plane-wave PAW DFT code. Each is under its method's name: the screened hybrid HSE06; DD-r²SCAN, which is r²SCAN with a share of 1/ε∞ = 0.236 of unscreened exact exchange; the middle-range hybrid HISS; or plain r²SCAN, whose gap is too narrow. The cell has 160 sites, on r²SCAN's lattice, with one mean-value k-point and smooth cutoffs centred on 480 eV (HSE06 and HISS) and 510 eV (DD-r²SCAN and r²SCAN). Each charge's start came from a search of many sites, shapes and spins in r²SCAN and HSE06, on an earlier build. HSE06 relaxed those starts. To find two states that a downhill path joins, one charge's structure is then given the other charge and relaxed. Each method relaxed both states at those spins, and followed each along the line through the minima, with closed shells kept unpolarised. Lower electronic states were searched for at both minima's structures, and not at the other points. The points take a looser SCF tolerance than the default, which moved a test's energy by under 0.2 meV. Where the carrier leaves its orbital on the defect, the difference of the two curves is extended as a straight line. Levels have Kumagai and Oba's correction (Phys. Rev. B 89, 195205), and count from that method's own band edges. The ions beyond the cell are added, as a second vibration that a point charge displaces, to the relaxation energies, Huang–Rhys factors, light, barriers and cross-sections. Cross-sections follow Alkauskas, Yan and Van de Walle (Phys. Rev. B 90, 075202), on each method's anharmonic curves. All take HSE06's electron–phonon coupling with the bands within 26 meV of the edge, uncorrected for the cell's charge, and a point charge's Sommerfeld factor at HSE06's harmonic mean mass. That analysis is by our own code. There is no spin–orbit coupling, dispersion term, vibrational entropy or narrowing of the gap by vibrations.", "lab_check": {"result": "This kind missed most of the marks that were set before it was compared with measurements. Only its levels passed. The figures are HSE06's, mostly for Si, Ge and GaN, and no gate oxide or silicon nitride was checked.", "levels": "Passed in HSE06 and DD-r²SCAN, and missed in the other two. 55 of 57 were found, and missed by 0.13 eV on average (10% of the gap), and by up to 0.67. DD-r²SCAN's missed by 0.13, HISS's by 0.18 and r²SCAN's by 0.28. Differences within a host missed by 0.14 eV, which is 90% of their mean size, though those over 0.2 eV had the right sign in 93% of pairs. The only three in oxides (Ga₂O₃ and ZnO) were all about 0.4 eV too shallow (34 to 71% of their depth). HSE06's gaps of GaN and AlN are 8% too narrow, and the other hybrids' 5 to 16% too wide. Oxides' gaps may be further off.", "relaxation_energies": "Missed. 20 were too large by 0.17 eV on average (53% of the measured mean), as an offset and not a factor, and the other hybrids' were larger still. In GaN about 0.07 eV of that comes from how the measured ones are defined. Changes within a host were good to 28%, and those over 0.1 eV had the right sign in 96% of pairs. Ten phonon energies were 37% too low, largely as they leave out the ions beyond the cell.", "light": "Missed. All 16 energies were too low, by 0.45 eV on average (17%; DD-r²SCAN's missed by 12% and HISS's by 11%) and by up to 1.3 in ZnO, though changes over 0.2 eV within a host all had the right sign. Ten widths in GaN were within 11% on average, but their order was unreliable.", "cross_sections": "Missed badly. 30 of 44 got a value. The 16 that release under three times their relaxation energy were off by a median factor of 10, and by up to 10⁵. The other 14 were off by a median factor of about 6,000, and by up to 10¹⁰ or more, nearly all too low, as were all 7 at attractive centres.", "barriers": "Missed. The cross-sections' own had a value for only 11, which missed by 0.02 eV on average, or as much as their size. Of the 16 classical barriers on the curves, 8 were under 0.1 eV, and the rest were 0.12 to 2.3 eV. So a high barrier or a small cross-section here doesn't show that the real capture is slow."}, "known_error": "A random sample, of 69 levels of 25 defects, was repeated in HSE06 in a cell about twice as large, at one k-point. In gaps over 2 eV the levels moved by 0.3% of the gap on average, the relaxation energies by 1.5% of their mean and the barriers by 5% of theirs. In narrower gaps those were 1.3%, 7% and 27%, the last mostly in a few cases. Cross-sections typically moved under twofold, but at worst by over 10⁵ (in Ge). By the later, fuller set of those repeats, about one in nine distances between the minima, and one in seven Huang–Rhys factors, moved by 10% or more. Searching 26 crossings in all coordinates changed their barriers by about 20% of their mean, and lowered 5 by over 0.1 eV. In a small cell, VASP's HSE06 repeated 172 sums of the two relaxation energies to 0.3% of their mean in the wider gaps, and to 0.5% in the narrower. In one more it ended in another electronic state, and was 55% higher. A barrier that rests on an extended curve is rough. Searching 61 defects again, with three times the random moves, found a lower state at 7 of their 183 stable charges (4%).", "definitions": "Q is the mass-weighted distance along the straight line from the higher charge's minimum (x = 0) to the lower's (x = 1). A charge's relaxation energy is its energy at the other's structure above its own minimum. Its phonon energy is from the cell's curvature along Q about that minimum, and its Huang–Rhys factor counts the phonons in its relaxation. A barrier on the curves is the least classical energy at which the two states meet, with the carrier at its band's edge. Tunnelling or a crossing off the line can make a real activation energy far lower, and a repulsive centre's field adds to it. Marcus's is (released − λ)²/4λ, for the mean relaxation energy λ, where the two are within twofold. A capture is inverted if it releases more than the final charge's relaxation energy. Light's energies are vertical ones, between the level and that band's edge. They're given where they lie in the gap and both charges keep the carrier on the defect, and don't show that it glows. A width is at half height, for a Gaussian. It takes one vibration along the line for all those in the cell, and so is narrower than they would give wherever soft and stiff ones both take part. A cross-section is for direct capture by many phonons alone, into one final structure, and is the coefficient over √(3kT/m), with the density-of-states mass. It leaves out capture through excited or hydrogen-like states, other vibrations, Auger capture and light, so a real one can be far larger. The carrier is taken to be in its band, though many oxides trap holes by themselves. A host's atom between the sites, with an empty site beside it, has sometimes just swung aside by about 1 Å, with its bonds whole. A small v is a vacancy.", "notes_with_values_in_HSE06_unless_they_name_another_method": ["Some of these results are doubtful; see the notes after them."], "band_gap_eV": {"HSE06": 5.59, "DD-r²SCAN": 6.65, "HISS": 6.62, "r²SCAN": 4.91}, "level_above_valence_band_eV": {"HSE06": 1.39, "DD-r²SCAN": 1.97, "HISS": 1.94, "r²SCAN": 0.82}, "distance_between_the_minima_u½Å": {"HSE06": 1.21, "DD-r²SCAN": 1.25, "HISS": 1.28, "r²SCAN": 0.86}, "longest_move_of_an_atom_Å": {"HSE06": 0.13, "DD-r²SCAN": 0.14, "HISS": 0.14, "r²SCAN": 0.08}, "part_of_each_relaxation_energy_from_ions_beyond_the_cell_eV": 0.2, "states": [{"charge": 1, "net_spin_μB": 3, "structure_in_HSE06": "One Ge lies on a 4-fold site of Al, with 4 N at 1.81 to 1.89 Å. A 4-fold site of Al is empty, 3.01 Å from the Ge.", "relaxation_energy_eV": {"HSE06": 0.66, "DD-r²SCAN": 0.79, "HISS": 0.87, "r²SCAN": 0.43}, "phonon_energy_meV": {"HSE06": 52, "DD-r²SCAN": 56, "HISS": 58, "r²SCAN": 52}, "Huang_Rhys_factor": {"HSE06": 11.0, "DD-r²SCAN": 12.0, "HISS": 13.0, "r²SCAN": 6.3}}, {"charge": 0, "net_spin_μB": 2, "structure_in_HSE06": "One Ge lies on a 4-fold site of Al, with 4 N at 1.79 to 1.90 Å. A 4-fold site of Al is empty, 3.01 Å from the Ge.", "relaxation_energy_eV": {"HSE06": 0.51, "DD-r²SCAN": 0.65, "HISS": 0.76, "r²SCAN": 0.42}, "phonon_energy_meV": {"HSE06": 50, "DD-r²SCAN": 57, "HISS": 60, "r²SCAN": 51}, "Huang_Rhys_factor": {"HSE06": 8.0, "DD-r²SCAN": 9.7, "HISS": 11.0, "r²SCAN": 6.1}}], "electron_capture": {"reaction": "Ge_Al–v_Al(+1) + e⁻ → Ge_Al–v_Al(0)", "centre": "attractive", "energy_released_eV": {"HSE06": 4.2, "DD-r²SCAN": 4.67, "HISS": 4.68, "r²SCAN": 4.09}, "barrier_rests_on_an_extended_curve_in": "HISS", "barrier_on_the_curves_eV": {"HSE06": "not found, as the level stops moving", "DD-r²SCAN": "not found, as the level stops moving", "HISS": "over 2.5", "r²SCAN": "over 2.5"}, "Marcus's_barrier_eV": {"HSE06": "over 2.5", "DD-r²SCAN": "over 2.5", "HISS": "over 2.5", "r²SCAN": "over 2.5"}, "emitted_light_eV": {"HSE06": 3.7, "DD-r²SCAN": 4.03, "HISS": 3.92, "r²SCAN": 3.67}, "its_width_at_0_K_eV": {"HSE06": 0.4, "DD-r²SCAN": 0.4, "r²SCAN": 0.43}, "absorbed_light_that_frees_the_carrier_eV": {"HSE06": 4.87, "DD-r²SCAN": 5.46, "HISS": 5.55, "r²SCAN": 4.52}, "doubts_on_the_cross_section": "The coupling along the line is very weak, as it is where symmetry forbids it, so other vibrations, or a band just past the edge, may carry the capture. An attractive centre often captures much faster through its hydrogen-like states.", "direct_multiphonon_cross_section_at_300_K_cm²": {"HISS": "under 1e-24", "r²SCAN": "under 1e-24"}, "in_HSE06": {"coupling_eV_per_u½Å": 0.0013, "coupling_taken_at": "Ge_Al–v_Al(0)", "Sommerfeld_factor_at_300_K": 11.0}}, "hole_capture": {"reaction": "Ge_Al–v_Al(0) + h⁺ → Ge_Al–v_Al(+1)", "centre": "neutral", "energy_released_eV": {"HSE06": 1.39, "DD-r²SCAN": 1.97, "HISS": 1.94, "r²SCAN": 0.82}, "barrier_rests_on_an_extended_curve_in": "HSE06, DD-r²SCAN and HISS", "barrier_on_the_curves_eV": {"r²SCAN": 0.08}, "Marcus's_barrier_eV": {"HSE06": 0.28, "DD-r²SCAN": 0.55, "HISS": 0.38, "r²SCAN": 0.09}, "emitted_light_eV": {"HSE06": 0.73, "DD-r²SCAN": 1.18, "HISS": 1.07, "r²SCAN": 0.38}, "its_width_at_0_K_eV": {"HSE06": 0.5, "DD-r²SCAN": 0.55, "HISS": 0.58}, "absorbed_light_that_frees_the_carrier_eV": {"HSE06": 1.9, "DD-r²SCAN": 2.62, "HISS": 2.7, "r²SCAN": 1.24}, "direct_multiphonon_cross_section_at_300_K_cm²": {"HSE06": 2.7e-17, "DD-r²SCAN": 4.8e-19, "HISS": 3.1e-18, "r²SCAN": 1.7e-16}, "its_range_among_the_hybrids_in_decades": 1.8, "in_HSE06": {"coupling_eV_per_u½Å": 0.015, "coupling_taken_at": "Ge_Al–v_Al(+1)", "Sommerfeld_factor_at_300_K": 1.0, "coefficient_at_300_K_cm³_per_s": 2.5e-10, "cross_section_cm²": {"150 K": 2.6e-17, "450 K": 3.6e-17}, "its_activation_energy_near_300_K_eV": 0.01}}, "agreement_between_methods": {"the_level_lies": {"in the gap's lower half": "HSE06, DD-r²SCAN, HISS and r²SCAN"}, "the_lower_barrier_on_the_curves_is": {"the hole's": "HISS and r²SCAN"}, "the_electron's_capture_is": {"inverted": "HSE06, DD-r²SCAN, HISS and r²SCAN"}, "the_hole's_capture_is": {"inverted": "HSE06, DD-r²SCAN, HISS and r²SCAN"}, "range_of_λ_among_the_hybrids_as_percent_of_its_mean": 33}, "atoms_in_HSE06": {"orbital_that_takes_the_carrier": "By Löwdin's projections at x = 0.5 and one k-point, which can make like atoms differ, it has 44% on N6 (mostly p), 13% on N1 (mostly p), 10% on N7 (mostly p) and 7% on N5 (mostly p), and 3% on the half of the atoms that is furthest from the defect.", "bonds_and_near_distances_that_change_most_Å_from_+1_to_0": ["N6–N7 3.480 → 3.358", "N6–N5 3.522 → 3.426", "N6–Al3 1.878 → 1.805", "Al1–N6 1.886 → 1.819", "Al2–N6 1.876 → 1.813", "N1–N5 3.406 → 3.455", "Al1–N2 1.902 → 1.938", "N9–Al1 1.874 → 1.909", "Al2–N8 1.871 → 1.904"], "shortest_distances_between_a_vacancy's_neighbours_Å": ["N–N 3.36 → 3.41 (3.07 in the perfect crystal)", "N–N 3.41 → 3.39 (3.11 in the perfect crystal)", "N–N 3.48 → 3.36 (3.07 in the perfect crystal)", "N–N 3.41 → 3.46 (3.11 in the perfect crystal)", "N–N 3.48 → 3.47 (3.07 in the perfect crystal)", "N–N 3.52 → 3.43 (3.11 in the perfect crystal)"], "columns": "atom | place at x = 0, in Å from the defect's middle | move to x = 1, in Å | moments at x = 0 and 1, in μB | Bader charges likewise", "nearest_atoms": ["Ge1 | 0.78 0.45 -1.21 | 0.00 0.00 0.01 | 0.01 0.00 | 2.12 2.12", "N1 | 0.87 0.50 0.59 | 0.05 0.04 -0.01 | 0.12 0.03 | -2.02 -2.08", "N2 | -0.76 -0.44 -1.86 | 0.01 0.00 0.00 | 0.01 0.01 | -2.21 -2.21", "N3 | 0.77 2.22 -1.87 | 0.00 0.01 -0.01 | 0.00 0.00 | -2.22 -2.23", "N4 | 2.31 -0.44 -1.87 | 0.00 0.00 0.00 | 0.00 0.00 | -2.22 -2.23", "N5 | -2.54 0.57 0.55 | 0.00 0.00 0.00 | 0.72 0.70 | -1.76 -1.78", "N6 | -0.78 -2.48 0.54 | -0.02 0.10 0.07 | 0.72 0.12 | -1.76 -2.32", "N7 | -0.78 -0.45 3.37 | 0.00 0.00 -0.01 | 0.70 0.68 | -1.78 -1.80", "Al1 | -0.77 -2.26 -1.33 | -0.01 0.01 0.13 | 0.03 0.01 | 2.48 2.48", "Al2 | 0.83 -3.16 1.24 | -0.08 0.04 -0.03 | 0.03 0.01 | 2.49 2.48", "Al3 | -2.38 -3.17 1.24 | 0.06 0.02 -0.03 | 0.04 0.00 | 2.48 2.48", "N8 | 2.34 -2.24 0.62 | -0.01 0.00 0.00 | 0.00 0.00 | -2.48 -2.48", "N9 | 0.79 -3.14 -1.89 | -0.01 0.01 0.01 | 0.01 0.00 | -2.48 -2.48"]}, "curves_in_HSE06": {"columns": "x | Q in u½Å | the cell's energy in eV above its own minimum, of Ge_Al–v_Al(+1) | of Ge_Al–v_Al(0). Brackets mark a point that the curve leaves out, as one charge's electrons are changing their state there or before it, and a dash one that wasn't obtained.", "points": ["-2.37 | -2.87 | 2.587 | 3.472", "-1.72 | -2.09 | 1.392 | 2.155", "-1.12 | -1.36 | 0.596 | 1.239", "-0.54 | -0.66 | 0.140 | 0.646", "0.00 | 0.00 | 0.000 | 0.308", "0.25 | 0.30 | 0.030 | 0.192", "0.50 | 0.60 | 0.119 | 0.095", "0.75 | 0.91 | 0.265 | 0.026", "1.00 | 1.21 | 0.464 | 0.000", "1.60 | 1.93 | (1.100) | 0.168", "2.11 | 2.56 | (1.795) | 0.613", "2.66 | 3.22 | – | 1.406", "3.24 | 3.91 | – | 2.604"]}, "host_crystal": {"primitive_cell_Å": ["3.1071 0.0000 0.0000", "-1.5536 2.6908 0.0000", "0.0000 0.0000 4.9789"], "supercell_matrix": [[-4, 0, 0], [1, -2, 2], [2, 5, 0]], "nearest_image_Å": 12.4, "means_over_directions_in_r²SCAN": {"optical_permittivity": 4.24, "static_permittivity": 8.23, "mean_longitudinal_optical_phonon_meV": 113}, "masses_of_one_band_and_valley_in_HSE06": {"electron": {"density_of_states": 0.3, "harmonic_mean": 0.3}, "hole": {"density_of_states": 1.6, "harmonic_mean": 0.64}}}, "notes_on_the_results": {"notes_with_values_in_HSE06_unless_they_name_another_method": ["In the search for starts Ge_Al–v_Al(+1) had another spin within 0.1 eV, so its spin is undecided.", "In HSE06 and DD-r²SCAN the level stops moving along the line before it reaches the conduction band. An excited state, which an extended curve may follow, or other motions could still take it there, so this doesn't show that electrons are captured slowly.", "In HSE06 and DD-r²SCAN the carrier moves to other atoms on the way to the conduction band, and the curves follow it. Its first orbital might still reach the band.", "In HISS the carrier changes its orbital on the defect between the minima. The curves keep to one orbital, so barriers beyond that change are less sure."]}, "run_times": ["HSE06 relaxation and search for lower electronic states in our DFT code, 3 runs (159 atoms): 17 to 26 s each on one H100.", "HSE06 in our DFT code: both charges' relaxations, the points of both curves, and the searches for lower electronic states (159 atoms): 124 s on one H100.", "HSE06 relaxation of the perfect supercell, and band edges in the primitive cell, in our DFT code (160 atoms): 16 s on one H200.", "HSE06 electron–phonon couplings with the band edges in our DFT code (159 atoms): 131 s on one H100.", "DD-r²SCAN in our DFT code: both charges' relaxations, the points of both curves, and the searches for lower electronic states (159 atoms): 225 s on one H100.", "DD-r²SCAN relaxation of the perfect supercell, and band edges in the primitive cell, in our DFT code (160 atoms): 17 s on one H200.", "HISS in our DFT code: both charges' relaxations, the points of both curves, and the searches for lower electronic states (159 atoms): 231 s on one H100.", "HISS relaxation of the perfect supercell, and band edges in the primitive cell, in our DFT code (160 atoms): 34 s on one H200.", "r²SCAN in our DFT code: both charges' relaxations, the points of both curves, and the searches for lower electronic states (159 atoms): 702 s on 32 vCPUs (AMD EPYC 9755).", "r²SCAN relaxation of the perfect supercell, and band edges in the primitive cell, in our DFT code (160 atoms): 12 s on one H200."]}